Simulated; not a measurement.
{"formula": "C11H9F2N3O2", "space_group": "P2_1", "property": "band gap", "method": {"name": "HSE06, without phonons or spin–orbit coupling, but for the values that name the coupling", "program": "dft", "known_error": "In our tests on crystals of molecules or rare-gas atoms, HSE06's gap was 2 to 4.6 eV narrower than our G₀W₀'s and 3.8 narrower than one measured band gap, though 0.3 above one edge of absorption."}, "notes": ["HSE06's band edges were sought on its k-mesh, at points where the ground state's bands lie at or near their edges, and where its own levels pointed to a narrower gap. So a place that symmetry doesn't fix is usually taken from those bands, and is only rough.", "Coordinates of k are in the reciprocal axes of the conventional cell."], "structure": {"cell": {"a": 8.331, "b": 5.188, "c": 11.984, "beta": 91.9}, "sites": [["C", "2a", 0.0249, -0.0023, 0.1136], ["C", "2a", 0.0357, 0.6965, 0.8222], ["C", "2a", 0.064, 0.3868, 0.2231], ["C", "2a", 0.1718, 0.8675, 0.4507], ["C", "2a", 0.188, 0.9956, 0.0963], ["C", "2a", 0.2259, 0.3739, 0.2025], ["C", "2a", 0.2938, 0.1811, 0.1389], ["C", "2a", 0.3008, 0.1922, 0.5566], ["C", "2a", 0.342, 0.2867, 0.6688], ["C", "2a", 0.4343, 0.5, 0.6961], ["C", "2a", 0.4692, 0.1732, 0.1168], ["H", "2a", 0.0159, 0.5424, 0.2717], ["H", "2a", 0.0518, 0.3496, 0.9228], ["H", "2a", 0.0867, 0.7141, 0.4667], ["H", "2a", 0.1201, 1.0096, 0.3928], ["H", "2a", 0.1629, 0.7089, 0.8079], ["H", "2a", 0.2808, 0.7865, 0.4175], ["H", "2a", 0.4931, 0.6422, 0.646], ["H", "2a", 0.4896, 0.105, 0.0327], ["H", "2a", 0.477, 0.8633, 0.873], ["O", "2a", 0.2074, 0.9829, 0.5582], ["O", "2a", 0.3474, 0.2935, 0.4721], ["N", "2a", 0.3009, 0.1667, 0.7647], ["N", "2a", 0.3629, 0.2933, 0.849], ["N", "2a", 0.4442, 0.4962, 0.8078], ["F", "2a", 0.2507, 0.8055, 0.0346], ["F", "2a", 0.3245, 0.5583, 0.2448]], "relaxed_in": "r²SCAN+rVV10", "starting_structure": "a measured one from the Crystallography Open Database"}, "values": {"band_gap_eV": 5.14, "gap_type": "direct", "valence_top_at": "near k = (0.31, 0.42, 0.44)", "conduction_bottom_at": "near k = (0.31, 0.42, 0.44)", "least_direct_gap_eV": 5.14, "band_gap_with_spin_orbit_eV": 5.14}, "ground_state": {"method": "r²SCAN+rVV10", "program": "dft", "energy_above_hull_meV_per_atom": 339, "band_gap_eV": 4.2, "magnetic_order": "none"}, "notes_on_the_results": {"notes": ["The valence bands are as high at the zone-boundary point k = (0, 0.5, 0.5), to within 0.01 eV.", "The conduction bands are as low at the zone-boundary point k = (0.5, 0, −0.5), to within 0.01 eV.", "Spin–orbit coupling doesn't change the gap in r²SCAN on this structure, and so is taken not to change HSE06's.", "The remaining notes are on the crystal's structure and ground state.", "Its volume ends 7% smaller than in the measured structure from which it began. The calculation leaves out thermal and zero-point expansion."]}, "run_times": {"this_property": ["HSE06 single point with band energies (54 atoms, 12 k-points, bands at 8 k-points): 73 s on 16 vCPUs (Intel Xeon).", "r²SCAN single point, 2 runs (54 atoms): 7 s (24 k-points) and 30 s (80 k-points) on 16 vCPUs.", "r²SCAN single point with band energies, 2 runs (54 atoms, 24 k-points): 52 s (bands at 40 k-points) and 85 s (bands at 58 k-points) on 16 vCPUs (Intel Xeon).", "r²SCAN+SOC single point with band energies (54 atoms, 24 k-points, with a search for the band edges over many further k-points): 4.7 min on 16 vCPUs (Intel Xeon).", "Together these used 2.4 vCPU-hours.", "Of these, the runs added for a study of the band edges with spin–orbit coupling (methods run: r²SCAN, r²SCAN+SOC) used 2.0 vCPU-hours.", "A calculation may also rest on runs that weren't added for it."]}}